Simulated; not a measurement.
{"material": "amorphous Ga₀.₇Ta₀.₃O₁.₈ on GaN", "family": "amorphous insulators on GaN and silicon carbide", "design": {"channel": "GaN", "host": "Ga", "guest": "Ta", "share": 0.3, "nitrogen": 0}, "what": "one cell of amorphous Ga₀.₇Ta₀.₃O₁.₈", "formula": "Ga28Ta12O72", "method": "Quenched from the melt with the learned potential PET-MAD, which also gave the vibrations, and relaxed with its cell in r²SCAN (our DFT code). The gap with vibrations is from one snapshot, so its difference from the gap at rest is noisy. A gap is at Γ. It passes over one filled level for every 20 anions, and up to as many empty ones that are spread over fewer than ten atoms. The optical permittivity is from r²SCAN in VASP.", "check_against_measurements": {"summary": "Barriers for holes were compared with 18 photoemission values from three groups, mostly of simple oxides on GaN. A change of insulator within one group's values was 0.63 eV off, against 1.03 eV for predicting no change, but among the metal oxides alone it was hardly better than predicting no change. Barriers for electrons failed the same check (1.6 eV off, no better than no change), and oxynitrides, the interface's own dipole and the other properties are unchecked.", "properties": {"barrier for holes": {"bar": "missed, with an error in a change of 0.63 eV, where 0.5 was allowed and predicting no change gives 1.03", "least_change_taken_as_resolved": "0.65 eV"}}, "failed": {"barrier for electrons": "an error in a change of 1.63 eV, against a bar of 0.50 and 1.60 for predicting no change"}}, "caveats": ["The hybrid's gaps of these glasses can miss those of real films by about 2 eV either way. Silica's is 9.9 eV against a measured 8.9 (Afanas'ev and Stesmans, 2000), and MgO's barriers on GaN are 2.3 eV for holes and 0.1 for electrons, against a measured 1.2 and 2.8 (Supardan and colleagues, 2019)."], "caution": "Some of these results are doubtful; see the notes after them.", "quench_ps": 14.1, "partly_crystallised": false, "density_g_cm3": 5.893, "optical_permittivity_zz": 3.553, "gap_ev": {"r2scan": 3.563, "hse06": 4.724, "dielectric_dependent_pbe0": 5.789, "dielectric_dependent_pbe0_with_vibrations": 5.68}, "cations": {"Ga": {"anions_around": 4.429, "median_bond_angstrom": 1.887}, "Ta": {"anions_around": 5.75, "median_bond_angstrom": 1.973}}, "largest_force_left_ev_angstrom": 0.039, "structure_from_learned_potential": {"lattice_angstrom": [[11.448, 0.0, 0.0], [0.0, 11.448, 0.0], [0.0, 0.0, 11.448]], "sites_fractional": [["O", 0.0917, 0.16, 0.1572], ["O", 0.0864, 0.4848, 0.2188], ["O", 0.8485, 0.9476, 0.6519], ["Ga", 0.1196, 0.3912, 0.6206], ["Ga", 0.5084, 0.1421, 0.7959], ["O", 0.4285, 0.6018, 0.819], ["O", 0.2762, 0.0094, 0.047], ["Ga", 0.5571, 0.5235, 0.8739], ["Ga", 0.2054, 0.7434, 0.8053], ["O", 0.4884, 0.3549, 0.411], ["Ga", 0.8876, 0.2873, 0.5108], ["O", 0.2504, 0.6983, 0.1854], ["O", 0.352, 0.5158, 0.1956], ["Ga", 0.7613, 0.3307, 0.9643], ["Ga", 0.4836, 0.959, 0.9775], ["Ga", 0.573, 0.1452, 0.1122], ["Ta", 0.8877, 0.7964, 0.6932], ["O", 0.0173, 0.4851, 0.9698], ["Ga", 0.4046, 0.6497, 0.6665], ["O", 0.1934, 0.176, 0.3485], ["O", 0.6224, 0.3725, 0.8882], ["O", 0.6433, 0.0356, 0.5069], ["Ta", 0.639, 0.4371, 0.3849], ["Ga", 0.4719, 0.2093, 0.3267], ["O", 0.6149, 0.0254, 0.7463], ["O", 0.8909, 0.6785, 0.4008], ["O", 0.0031, 0.3078, 0.3997], ["Ga", 0.3431, 0.4138, 0.4831], ["O", 0.1896, 0.3896, 0.7692], ["O", 0.4855, 0.5207, 0.0303], ["O", 0.3692, 0.5492, 0.5514], ["O", 0.1328, 0.6835, 0.3652], ["O", 0.9941, 0.2865, 0.6408], ["O", 0.4812, 0.7301, 0.1194], ["O", 0.9012, 0.7746, 0.8598], ["Ta", 0.7516, 0.0621, 0.3664], ["Ga", 0.5494, 0.845, 0.2236], ["O", 0.7478, 0.3703, 0.5535], ["O", 0.5391, 0.7387, 0.6372], ["O", 0.4395, 0.9449, 0.6157], ["O", 0.6354, 0.5151, 0.7183], ["Ga", 0.1282, 0.7962, 0.2415], ["O", 0.5179, 0.1173, 0.956], ["O", 0.8904, 0.2205, 0.9463], ["O", 0.7635, 0.9016, 0.3413], ["O", 0.6165, 0.1371, 0.2938], ["Ta", 0.7407, 0.7741, 0.9308], ["Ga", 0.2173, 0.5624, 0.2864], ["O", 0.8496, 0.1188, 0.2498], ["O", 0.024, 0.7703, 0.6058], ["Ta", 0.1062, 0.3123, 0.2756], ["O", 0.2544, 0.3024, 0.5659], ["O", 0.9617, 0.3278, 0.1716], ["O", 0.8053, 0.8506, 0.0663], ["O", 0.4219, 0.9179, 0.8333], ["Ga", 0.6623, 0.6375, 0.6148], ["Ga", 0.7378, 0.0634, 0.6414], ["O", 0.488, 0.2855, 0.1639], ["Ga", 0.9351, 0.2541, 0.7904], ["O", 0.6782, 0.6242, 0.9721], ["O", 0.8952, 0.6435, 0.1604], ["Ta", 0.3008, 0.9595, 0.7046], ["O", 0.8147, 0.6728, 0.6178], ["O", 0.6017, 0.8532, 0.9427], ["O", 0.2011, 0.9356, 0.2736], ["O", 0.3505, 0.3029, 0.9417], ["O", 0.3412, 0.1254, 0.7681], ["O", 0.0577, 0.5093, 0.5431], ["O", 0.4145, 0.13, 0.4593], ["O", 0.2278, 0.42, 0.3685], ["Ga", 0.6025, 0.6088, 0.1243], ["Ga", 0.5576, 0.872, 0.7374], ["Ga", 0.0324, 0.6547, 0.4933], ["Ta", 0.8351, 0.7568, 0.2765], ["O", 0.7675, 0.344, 0.3359], ["O", 0.1152, 0.6229, 0.7891], ["Ga", 0.0248, 0.1602, 0.0085], ["Ta", 0.3444, 0.646, 0.0602], ["O", 0.5574, 0.2604, 0.7002], ["Ga", 0.1503, 0.5015, 0.8789], ["O", 0.6723, 0.7288, 0.2235], ["Ga", 0.4936, 0.9852, 0.4705], ["O", 0.4876, 0.8745, 0.3621], ["O", 0.8351, 0.135, 0.4915], ["O", 0.2595, 0.512, 0.9961], ["Ga", 0.1705, 0.9099, 0.9788], ["Ta", 0.9497, 0.4947, 0.1123], ["O", 0.2144, 0.0344, 0.5886], ["Ga", 0.8113, 0.2685, 0.2007], ["O", 0.8309, 0.386, 0.8132], ["O", 0.3883, 0.1063, 0.2336], ["O", 0.246, 0.3086, 0.1602], ["O", 0.2803, 0.7563, 0.9541], ["O", 0.5457, 0.977, 0.1273], ["O", 0.7873, 0.1971, 0.719], ["O", 0.6137, 0.5004, 0.2419], ["Ta", 0.3715, 0.3786, 0.086], ["O", 0.0904, 0.8038, 0.0728], ["O", 0.2985, 0.7786, 0.6799], ["O", 0.7087, 0.8001, 0.7662], ["Ga", 0.9553, 0.8902, 0.0823], ["Ga", 0.2577, 0.1555, 0.4957], ["Ga", 0.2477, 0.2473, 0.8317], ["O", 0.1734, 0.9077, 0.8161], ["O", 0.7089, 0.2263, 0.0842], ["O", 0.0236, 0.0008, 0.9927], ["Ta", 0.6939, 0.3514, 0.7141], ["O", 0.6423, 0.5708, 0.47], ["O", 0.9684, 0.8575, 0.2471], ["O", 0.0969, 0.2025, 0.8682], ["O", 0.7983, 0.4363, 0.0819], ["Ta", 0.2366, 0.0724, 0.2003]]}, "structure_after_r2scan": {"lattice_angstrom": [[11.487, 0.318, -0.285], [0.318, 11.418, -0.14], [-0.285, -0.14, 11.351]], "sites_fractional": [["O", 0.0956, 0.1541, 0.1448], ["O", 0.0851, 0.4862, 0.2187], ["O", 0.8408, 0.9385, 0.6671], ["Ga", 0.1094, 0.3883, 0.6145], ["Ga", 0.4989, 0.1438, 0.7962], ["O", 0.411, 0.6067, 0.7939], ["O", 0.2947, 0.9953, 0.0452], ["Ga", 0.5434, 0.5285, 0.8728], ["Ga", 0.2688, 0.7113, 0.8094], ["O", 0.4889, 0.3555, 0.4134], ["Ga", 0.8805, 0.2894, 0.4963], ["O", 0.2508, 0.6972, 0.2039], ["O", 0.3508, 0.5077, 0.2062], ["Ga", 0.7572, 0.3348, 0.9659], ["Ga", 0.461, 0.9671, 0.9877], ["Ga", 0.5812, 0.1489, 0.1102], ["Ta", 0.8921, 0.7902, 0.7101], ["O", 0.0142, 0.4799, 0.9605], ["Ga", 0.4133, 0.6558, 0.6337], ["O", 0.1956, 0.1725, 0.345], ["O", 0.6133, 0.3742, 0.8858], ["O", 0.6502, 0.0352, 0.506], ["Ta", 0.6374, 0.4329, 0.392], ["Ga", 0.4725, 0.2101, 0.3283], ["O", 0.6125, 0.0289, 0.7478], ["O", 0.8918, 0.6823, 0.394], ["O", 0.0113, 0.3084, 0.4038], ["Ga", 0.3428, 0.4055, 0.4876], ["O", 0.1759, 0.3935, 0.7687], ["O", 0.4798, 0.521, 0.0309], ["O", 0.3693, 0.5533, 0.5231], ["O", 0.1352, 0.6877, 0.3749], ["O", 0.9791, 0.3005, 0.637], ["O", 0.4812, 0.721, 0.1456], ["O", 0.9026, 0.7776, 0.8824], ["Ta", 0.7569, 0.0643, 0.3674], ["Ga", 0.5649, 0.8489, 0.2246], ["O", 0.7272, 0.3667, 0.5529], ["O", 0.546, 0.7392, 0.6319], ["O", 0.4388, 0.9452, 0.6107], ["O", 0.617, 0.5152, 0.7152], ["Ga", 0.1285, 0.803, 0.2486], ["O", 0.5143, 0.1163, 0.9568], ["O", 0.8869, 0.2218, 0.9436], ["O", 0.7556, 0.9034, 0.3285], ["O", 0.6235, 0.1517, 0.2987], ["Ta", 0.721, 0.7736, 0.9503], ["Ga", 0.2157, 0.5614, 0.297], ["O", 0.8521, 0.118, 0.2551], ["O", 0.017, 0.7709, 0.6139], ["Ta", 0.1067, 0.3128, 0.2773], ["O", 0.2533, 0.3026, 0.5685], ["O", 0.9596, 0.3306, 0.1733], ["O", 0.8101, 0.8609, 0.0719], ["O", 0.4268, 0.9178, 0.8282], ["Ga", 0.668, 0.6296, 0.6197], ["Ga", 0.7328, 0.061, 0.6491], ["O", 0.4834, 0.281, 0.1633], ["Ga", 0.9305, 0.2623, 0.788], ["O", 0.6635, 0.6191, 0.9661], ["O", 0.9072, 0.6511, 0.1428], ["Ta", 0.295, 0.955, 0.6997], ["O", 0.8168, 0.6648, 0.6404], ["O", 0.5823, 0.8448, 0.9753], ["O", 0.2136, 0.9341, 0.2742], ["O", 0.3404, 0.3009, 0.938], ["O", 0.3343, 0.1261, 0.7635], ["O", 0.0664, 0.5184, 0.543], ["O", 0.4202, 0.1355, 0.4633], ["O", 0.2267, 0.4125, 0.368], ["Ga", 0.6084, 0.5987, 0.1261], ["Ga", 0.5545, 0.8788, 0.73], ["Ga", 0.0313, 0.6619, 0.4916], ["Ta", 0.8484, 0.7679, 0.2642], ["O", 0.7815, 0.3449, 0.3488], ["O", 0.1305, 0.6488, 0.8076], ["Ga", 0.0234, 0.1477, 0.9954], ["Ta", 0.347, 0.644, 0.0847], ["O", 0.5453, 0.2589, 0.7003], ["Ga", 0.1433, 0.5119, 0.8792], ["O", 0.6876, 0.7281, 0.199], ["Ga", 0.4998, 0.9858, 0.4722], ["O", 0.499, 0.8736, 0.3617], ["O", 0.8423, 0.1335, 0.4953], ["O", 0.2582, 0.5184, 0.9997], ["Ga", 0.1829, 0.897, 0.9738], ["Ta", 0.9503, 0.4952, 0.104], ["O", 0.2099, 0.0355, 0.5784], ["Ga", 0.818, 0.2687, 0.2064], ["O", 0.8168, 0.3896, 0.8139], ["O", 0.3875, 0.1058, 0.2396], ["O", 0.2407, 0.3062, 0.156], ["O", 0.3022, 0.7589, 0.9671], ["O", 0.5497, 0.9868, 0.1356], ["O", 0.7823, 0.1971, 0.7196], ["O", 0.6173, 0.4914, 0.2439], ["Ta", 0.3597, 0.3747, 0.0867], ["O", 0.1, 0.8046, 0.0725], ["O", 0.3011, 0.7774, 0.6664], ["O", 0.7009, 0.8044, 0.7881], ["Ga", 0.9567, 0.8634, 0.0207], ["Ga", 0.2634, 0.1531, 0.4963], ["Ga", 0.2358, 0.2475, 0.8259], ["O", 0.1913, 0.9113, 0.8132], ["O", 0.7094, 0.2357, 0.0873], ["O", 0.0305, 0.99, 0.9684], ["Ta", 0.6792, 0.3465, 0.7139], ["O", 0.6404, 0.5734, 0.4688], ["O", 0.9759, 0.8597, 0.2554], ["O", 0.0876, 0.2032, 0.8585], ["O", 0.7947, 0.4487, 0.0792], ["Ta", 0.2407, 0.067, 0.1987]]}, "notes_on_the_results": {"known_limit": "Against 12 measured cases on GaN and SiC, ten of this method's conduction edges were within about 0.8 eV, as often high as low. MgO's was about 3 eV too low, and that of an oxide of Al and Ti 1.5 eV too high. So a change in the barrier for electrons between insulators was no better than predicting none. "}, "run_times": ["r²SCAN and HSE06 on the channel's crystal in our DFT code (4 atoms): 11 s on 16 vCPUs (Intel Xeon).", "melt, quench and vibrations of the glass with PET-MAD, 6 runs (112 atoms): 1,640 to 2,777 s each on 4 vCPUs (AMD EPYC).", "r²SCAN relaxation of the glass in our DFT code, 6 runs (112 atoms): 153 to 510 s each on 16 vCPUs (AMD EPYC, Intel Xeon).", "levels of the glass in our DFT code, once with HSE06 and twice with dielectric-dependent PBE0, 6 runs (112 atoms): 334 to 880 s each on 16 vCPUs (AMD EPYC, Intel Xeon).", "melt and quench of the insulator on the channel with PET-MAD, 10 runs (289 atoms): 1,078 to 2,201 s each on 16 vCPUs (AMD EPYC).", "r²SCAN relaxation of the stack in our DFT code, 10 runs (379 atoms): 323 to 962 s each on 16 vCPUs (AMD EPYC, Intel Xeon)."]}